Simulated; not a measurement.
{"series": "Guests put into the same voids of amorphous Ni₅₅W₄₅, in which only the guest changes", "guest": "Sb", "host": "amorphous Ni₅₅W₄₅", "what": "One extra Sb atom, put in turn into each cell's roomiest void and the roomiest that lies 4.5 Å or more from that, and the lowest way that was found out of the place in which it comes to rest. That can be the site of a host atom, which it has pushed away. These are single hops, often uphill or with neighbours moving too, and not a path across the film.", "method": "Plane-wave PAW DFT in our DFT code, in neutral cells at the host's own lattice, with a Gaussian smearing of 0.1 eV and no vibrational terms. r²SCAN relaxed the atoms to about 0.025 eV/Å, and ran climbing-image elastic bands to 0.06, at the one k-point (¼, ¼, ¼) and without the program's default test that a top has only one unstable direction. Its energies are single points with a search for lower electronic states, on a shifted 2×2×2 mesh, with a smooth cutoff centred on 510 eV, and are extrapolated to no smearing. PBEsol and RPBE have the same structures, scaled to the host's volume in that functional, with no relaxation or search of their own, so a very low barrier can come out negative. They start from r²SCAN's state, or for a foreign guest from V to Ni afresh, with a moment on it.", "search": "The learned potential PET-MAD-S 1.6 let the guest fall, up to six times, to any lower state that it found within 2 Å or behind a barrier under 0.3 eV. It then pulled it in up to 16 directions until it rested in a well 2 Å or more away, and relaxed up to six of those paths. r²SCAN ran up to four of the lowest. From r²SCAN's start, another learned potential then made bands to up to 32 points around the guest, and r²SCAN ran up to three of the lowest. Where r²SCAN met a lower start, both searches proposed again from there, for up to six rounds in all. r²SCAN's lowest band from the last start that moves the guest 1.8 Å or more is given, with any that ends in a well preferred. In 1 of the voids a like guest's result pointed to a much lower path or site, so its path, or its whole structure with this guest in its place, was tried too, with more rounds from any lower start. ", "definitions": "The solution energy is the cell's with the guest, less the host's and that of an atom of the guest's element. Where the host relaxed to a lower state once the guest was taken out, that state is the reference (host_settled_by_eV). The barrier is the path's top over its start, and the top over the element is the sum of those two. Any settling of the glass along the path counts in its top and end. An element's reference is its crystal, relaxed in each functional: rhombohedral Sb. A rate is (kT/h) exp(−barrier/kT), with that prefactor assumed, for a guest that is already at the start. It ignores the hop back, and so is no rate of diffusion. Neighbours lie within 0.45 Å of the sum of the two covalent radii. Charges and volumes are Bader's, and are null where the program warned of unstable basins at or beside the guest, and for Be, whose charges proved erratic. Moments are Hirshfeld's, and in a host that is otherwise no magnet a small one on the cell alone may be an artefact. atoms_near lists those within 3.6 Å of the guest, by their x, y and z from it in Å. band is at the one k-point, and gives each image's distance of the guest from its start in Å, and its energy in eV. Of the other bands, an unfinished one was usually stopped as too high, so its top is no saddle, and one to no well ends under 0.05 eV below its top. band's_warnings are the program's own codes. estimated_change_at_a_relaxed_volume_eV comes from the pressures and the bulk modulus, and isn't included in any value.", "lab_check": "This missed its check. In 16 scored cases in glasses of metals alone, the main method's mean barrier was on average 48% from the measured activation energy of diffusion (Hahn et al., 1987; Dörner and Mehrer, 1991; Sharma et al., 1994; Faupel et al., 2003; Rigoni et al., 2024), and too low in all, where our mark was 20%. So these single hops' barriers and rates shouldn't be taken for those of long-range diffusion. Changes between guests in one glass were off by a mean of 0.18 eV, or 65% of their measured size, and 8 of the 8 over 0.3 eV had the right sign. Ag's mean barrier in CuZr was 32% over a doubtful measurement that we had set aside beforehand. No solution energy was checked.", "known_errors": "Sites differ, so in nitrides and carbides a case's mean solution energy has a standard error of about 0.24 eV (34% of its typical size), and its mean barrier one of 0.23 eV (18%). In other hosts those are 0.16 eV (26%) and 0.18 eV (16%). A missed path leaves a barrier too high, and a missed site leaves a solution energy too high and usually its barrier too low. A settling of the glass that no run exposed counts as binding, and leaves a solution energy too low. The later rounds of the search lowered the first round's top by over 0.1 eV in 161 of 791 voids. In 5% of hops the motion across the top is chiefly the host's, so the barrier of the guest's own step may differ. In 15 cases, a search twice as hard from another seed moved 90 solution energies by a mean of 0.24 eV (31% of their mean size): 22 down and 14 up by over 0.1 eV, and at worst by 2.0. It moved 88 barriers by a mean of 0.29 eV (22% of their mean size): 22 down and 24 up by over 0.1 eV, and at worst by 2.5. It moved those 15 cases' mean barriers by a mean of 0.16 eV (12% of their mean size). Going from the one k-point to the mesh moved 1309 barriers of voids and vacancies by a mean of 0.05 eV (5% of their mean size), and a 3×3×3 mesh then moved 16 voids' barriers by a mean of 0.02 eV (1% of their mean size). VASP's r²SCAN, on the same structures, differed from 23 barriers by a mean of 0.005 eV (0.5% of their mean size). The test of a top's order left 13 voids' barriers unchanged, 12 of them in metallic glasses. Three more, in trial cells of nitrides, gave no comparison, as the repeat found a lower start. No larger cell was tried.", "the_host": {"cells": "3 periodic cells with no surface, chosen from four or five for a low energy and no strong Bragg peak, though so small a cell can be partly ordered or demixed. Learned potentials quenched them from the melt (NEP89, under 1 GPa, at about 2 and 30 K/ps; PET-MAD-S 1.6 at about 60 K/ps). The learned PET-MAD-S 1.6 annealed each briefly and kept whichever of 520 or more local disturbances, swaps of unlike atoms among them, lowered it, and r²SCAN relaxed it to about zero stress. Such a glass can still settle further, and a deposited film can be more porous, less pure or crystalline.", "atoms_in_a_cell": {"Ni": 55, "W": 45}, "in_r²SCAN_without_spin": {"density_g_cm3": 14.75, "one_cell's_rough_bulk_modulus_GPa": 280, "states_at_the_Fermi_level_per_eV_and_atom": 0.85, "mean_Bader_charges_e": {"Ni": -0.38, "W": 0.46}}}, "over_the_voids": {"solution_energy_eV": {"count": 6, "mean": {"r²SCAN": 0.68, "PBEsol": 0.54, "RPBE": 0.77}, "r²SCAN's_range": [0.1, 1.04], "r²SCAN's_standard_error": 0.14, "methods'_agreement_beyond_0.05_eV": {"on_each_member's_sign": {"agree": 5, "disagree": 0, "too_close_to_tell": 1}, "on_each_pair's_order": {"agree": 14, "disagree": 0, "too_close_to_tell": 1}}}, "barrier_eV": {"count": 6, "mean": {"r²SCAN": 1.84, "PBEsol": 1.84, "RPBE": 1.62}, "r²SCAN's_range": [1.28, 2.58], "r²SCAN's_standard_error": 0.24, "methods'_agreement_beyond_0.05_eV": {"on_each_member's_sign": {"agree": 6, "disagree": 0}, "on_each_pair's_order": {"agree": 13, "disagree": 1, "too_close_to_tell": 1}}}, "top_over_the_element_eV": {"count": 6, "mean": {"r²SCAN": 2.52, "PBEsol": 2.38, "RPBE": 2.39}, "r²SCAN's_range": [1.79, 3.09], "r²SCAN's_standard_error": 0.18, "methods'_agreement_beyond_0.05_eV": {"on_each_member's_sign": {"agree": 6, "disagree": 0}, "on_each_pair's_order": {"agree": 14, "disagree": 0, "too_close_to_tell": 1}}}}, "voids": [{"cell": 1, "took_the_site_of_a_host_atom": "Ni", "solution_energy_eV": {"r²SCAN": 0.97, "PBEsol": 0.78, "RPBE": 0.97}, "barrier_eV": {"r²SCAN": 1.33, "PBEsol": 1.31, "RPBE": 1.2}, "top_over_the_element_eV": {"r²SCAN": 2.3, "PBEsol": 2.1, "RPBE": 2.17}, "end_over_start_eV": {"r²SCAN": 0.32, "PBEsol": 0.31, "RPBE": 0.24}, "log10_of_the_hop's_rate_per_s": {"100 °C": {"r²SCAN": -5.1, "PBEsol": -4.8, "RPBE": -3.4, "spread": 1.7}, "400 °C": {"r²SCAN": 3.2, "PBEsol": 3.3, "RPBE": 4.1, "spread": 0.9}}, "in_r²SCAN": {"start's_distance_from_the_void_Å": 2.0, "at_the_start": {"neighbours": {"Ni": {"count": 5, "shortest_Å": 2.38, "mean_Å": 2.54}, "W": {"count": 6, "shortest_Å": 2.67, "mean_Å": 2.89}}, "charge_e": -0.11, "volume_Å³": 17.5, "moment_μB": 0.0, "atoms_near": "Ni 1.93 -0.64 1.22; Ni 0.03 0.24 -2.51; Ni -1.95 0.69 1.43; Ni 0.21 -2.04 -1.47; W -2.30 -0.75 -1.14; W 0.66 1.87 1.82; W 0.51 2.38 -1.19; W -0.35 -2.59 0.91; Ni 2.47 1.27 0.00; W 2.46 -0.88 -1.66; Ni -1.35 3.08 0.41; W -2.22 1.93 -1.75; Ni 2.19 -2.71 0.13"}, "host_atoms_displaced_over_1_Å_at_the_start": {"Ni": 3}, "rise_in_the_cell's_pressure_on_insertion_GPa": 4.31, "estimated_change_at_a_relaxed_volume_eV": {"solution_energy": -0.27, "barrier": -0.07}, "at_the_top": {"neighbours": {"Ni": {"count": 5, "shortest_Å": 2.44, "mean_Å": 2.64}, "W": {"count": 6, "shortest_Å": 2.62, "mean_Å": 2.88}}, "charge_e": -0.07, "volume_Å³": 18.4, "moment_μB": 0.0, "atoms_near": "Ni 2.00 1.37 -0.24; Ni -0.33 -1.54 -2.02; W -1.00 -2.39 0.32; W 0.09 2.42 1.24; Ni 0.94 -1.79 1.83; Ni 1.67 -2.12 -0.48; Ni -2.33 1.32 0.63; W -0.43 2.33 -1.51; W 1.88 -0.28 -2.30; W 0.64 0.42 2.95; W -2.64 -0.16 -1.68; Ni -1.52 -1.27 2.48; Ni -0.54 0.60 -3.22"}, "moving_most_across_the_top": "Ni, 4.1 Å from the guest", "at_the_end": {"neighbours": {"Ni": {"count": 5, "shortest_Å": 2.43, "mean_Å": 2.49}, "W": {"count": 6, "shortest_Å": 2.65, "mean_Å": 2.81}}, "charge_e": -0.05, "volume_Å³": 16.7, "moment_μB": 0.0}, "jump_Å": 2.27, "neighbours_left_behind": 6, "other_atoms_that_moved_over_1_Å": ["Ni 2.9", "Ni 2.7", "W 2.2"], "band": [[0.0, 0.0], [0.3, 0.11], [0.6, 0.33], [0.8, 1.03], [1.0, 1.4], [1.1, 1.3], [1.6, 1.21], [1.8, 1.32], [2.1, 0.98], [2.2, 0.75], [2.3, 0.27]], "other_bands'_tops_eV": ["1.63", "1.63 (unfinished)", "1.64 (unfinished)", "1.64 (unfinished)", "2.56 (unfinished)", "3.04 (unfinished)"], "moved_with_spin": false, "rise_in_the_cell's_pressure_from_start_to_top_GPa": 0.52}}, {"cell": 1, "took_the_site_of_a_host_atom": "W", "solution_energy_eV": {"r²SCAN": 0.6, "PBEsol": 0.4, "RPBE": 0.73}, "barrier_eV": {"r²SCAN": 2.48, "PBEsol": 2.52, "RPBE": 2.32}, "top_over_the_element_eV": {"r²SCAN": 3.09, "PBEsol": 2.92, "RPBE": 3.05}, "end_over_start_eV": {"r²SCAN": 2.32, "PBEsol": 2.38, "RPBE": 2.22}, "log10_of_the_hop's_rate_per_s": {"100 °C": {"r²SCAN": -20.7, "PBEsol": -21.2, "RPBE": -18.4, "spread": 2.8}, "400 °C": {"r²SCAN": -5.4, "PBEsol": -5.7, "RPBE": -4.2, "spread": 1.5}}, "in_r²SCAN": {"start's_distance_from_the_void_Å": 2.3, "at_the_start": {"neighbours": {"Ni": {"count": 5, "shortest_Å": 2.5, "mean_Å": 2.67}, "W": {"count": 7, "shortest_Å": 2.74, "mean_Å": 2.9}}, "charge_e": -0.21, "volume_Å³": 18.4, "moment_μB": 0.0, "atoms_near": "Ni -1.63 0.80 -1.72; Ni 1.71 -0.09 1.95; Ni 0.16 1.89 1.81; W 2.37 1.35 -0.29; W -2.33 -1.37 -0.54; Ni 0.00 2.71 -0.52; W 0.19 -2.35 1.45; W 2.39 -1.48 -0.36; W -2.43 1.07 1.04; Ni -0.66 -0.30 2.77; W 0.67 1.44 -2.58; Ni -0.33 -0.85 -3.13; W -0.17 -2.85 -1.70"}, "host_atoms_displaced_over_1_Å_at_the_start": {"Ni": 2, "W": 3}, "rise_in_the_cell's_pressure_on_insertion_GPa": 3.94, "estimated_change_at_a_relaxed_volume_eV": {"solution_energy": -0.23, "barrier": -0.25}, "at_the_top": {"neighbours": {"Ni": {"count": 3, "shortest_Å": 2.4, "mean_Å": 2.53}, "W": {"count": 6, "shortest_Å": 2.64, "mean_Å": 2.92}}, "charge_e": -0.11, "volume_Å³": 19.9, "moment_μB": 0.0, "atoms_near": "Ni -0.85 1.88 1.23; Ni -1.43 -0.55 1.96; W 1.78 1.28 -1.47; Ni -0.91 2.23 -1.20; W 1.52 -1.80 -1.32; W -0.69 -2.57 0.51; W -2.88 0.54 0.03; Ni 0.31 0.85 2.99; W 1.63 2.56 0.91; W 3.15 -0.90 0.67; Ni -2.35 0.51 -2.53; W 0.71 -1.84 2.94"}, "moving_most_across_the_top": "the guest", "at_the_end": {"neighbours": {"Ni": {"count": 3, "shortest_Å": 2.44, "mean_Å": 2.5}, "W": {"count": 6, "shortest_Å": 2.72, "mean_Å": 2.81}}, "charge_e": -0.16, "volume_Å³": 19.0, "moment_μB": 0.0}, "jump_Å": 2.18, "neighbours_left_behind": 7, "other_atoms_that_moved_over_1_Å": ["Ni 3.1"], "band": [[0.0, 0.0], [0.1, 0.11], [0.1, 0.73], [0.1, 1.73], [0.1, 2.26], [0.1, 1.87], [0.2, 1.81], [0.5, 2.14], [1.2, 2.48], [1.8, 2.34], [2.2, 2.26]], "other_bands'_tops_eV": ["3.15", "3.40 (unfinished)", "3.43 (unfinished)", "3.73 (unfinished)"], "moved_with_spin": false, "rise_in_the_cell's_pressure_from_start_to_top_GPa": 1.78}}, {"cell": 2, "took_the_site_of_a_host_atom": "Ni", "solution_energy_eV": {"r²SCAN": 0.1, "PBEsol": -0.03, "RPBE": 0.27}, "barrier_eV": {"r²SCAN": 2.58, "PBEsol": 2.56, "RPBE": 2.14}, "top_over_the_element_eV": {"r²SCAN": 2.68, "PBEsol": 2.53, "RPBE": 2.41}, "end_over_start_eV": {"r²SCAN": 1.41, "PBEsol": 1.43, "RPBE": 1.05}, "log10_of_the_hop's_rate_per_s": {"100 °C": {"r²SCAN": -22.0, "PBEsol": -21.7, "RPBE": -16.0, "spread": 6.0}, "400 °C": {"r²SCAN": -6.2, "PBEsol": -6.0, "RPBE": -2.8, "spread": 3.4}}, "in_r²SCAN": {"start's_distance_from_the_void_Å": 1.4, "at_the_start": {"neighbours": {"Ni": {"count": 5, "shortest_Å": 2.43, "mean_Å": 2.62}, "W": {"count": 8, "shortest_Å": 2.68, "mean_Å": 2.91}}, "charge_e": -0.08, "volume_Å³": 17.1, "moment_μB": 0.0, "atoms_near": "Ni -1.69 0.14 1.74; Ni -2.46 0.28 -0.65; Ni -1.69 -1.95 -0.03; Ni -0.81 1.89 -1.62; W 1.51 0.57 -2.14; W 2.51 -1.10 0.25; W 0.56 1.59 2.22; W -1.03 -0.57 -2.53; W 0.66 -1.13 2.57; Ni 0.59 -2.78 0.65; W -1.60 2.58 0.66; W 0.57 -2.52 -1.76; W 1.11 2.99 -0.12; Ni 2.89 1.47 0.49"}, "host_atoms_displaced_over_1_Å_at_the_start": {"Ni": 1}, "rise_in_the_cell's_pressure_on_insertion_GPa": 3.54, "estimated_change_at_a_relaxed_volume_eV": {"solution_energy": -0.19, "barrier": -0.16}, "at_the_top": {"neighbours": {"Ni": {"count": 5, "shortest_Å": 2.35, "mean_Å": 2.59}, "W": {"count": 6, "shortest_Å": 2.56, "mean_Å": 2.8}}, "charge_e": -0.15, "volume_Å³": 16.9, "moment_μB": 0.0, "atoms_near": "Ni -2.26 -0.64 -0.10; Ni 0.25 -2.29 0.93; Ni -1.41 1.77 -1.03; W 2.02 -1.22 -0.99; W 1.59 1.79 1.10; W -1.37 1.51 1.69; Ni 1.10 1.91 -1.47; W -0.64 -2.08 -1.64; Ni -1.42 -1.22 2.32; W 0.82 -0.04 2.97; W 0.23 0.04 -3.16; Ni -2.21 -0.04 -2.40; Ni -0.18 3.36 0.30; Ni 3.23 -0.10 1.48"}, "moving_most_across_the_top": "the guest", "at_the_end": {"neighbours": {"Ni": {"count": 7, "shortest_Å": 2.4, "mean_Å": 2.59}, "W": {"count": 5, "shortest_Å": 2.69, "mean_Å": 2.83}}, "charge_e": 0.0, "volume_Å³": 16.5, "moment_μB": 0.0}, "jump_Å": 3.07, "neighbours_left_behind": 7, "other_atoms_that_moved_over_1_Å": ["Ni 3.0", "W 2.7", "Ni 2.6", "Ni 2.6", "W 2.3"], "band": [[0.0, 0.0], [0.4, 0.86], [1.0, 1.88], [1.9, 2.48], [2.6, 1.56], [3.0, 1.29], [3.1, 1.3]], "band's_warnings": ["neb_end_point"], "other_bands'_tops_eV": ["2.78", "2.93 (unfinished)"], "proposed_paths_that_gave_no_band": 1, "moved_with_spin": false, "rise_in_the_cell's_pressure_from_start_to_top_GPa": 1.29}}, {"cell": 2, "took_the_site_of_a_host_atom": "Ni", "solution_energy_eV": {"r²SCAN": 0.52, "PBEsol": 0.28, "RPBE": 0.6}, "barrier_eV": {"r²SCAN": 1.28, "PBEsol": 1.28, "RPBE": 1.15}, "top_over_the_element_eV": {"r²SCAN": 1.79, "PBEsol": 1.56, "RPBE": 1.74}, "end_over_start_eV": {"r²SCAN": -0.42, "PBEsol": -0.38, "RPBE": -0.42}, "log10_of_the_hop's_rate_per_s": {"100 °C": {"r²SCAN": -4.4, "PBEsol": -4.4, "RPBE": -2.6, "spread": 1.8}, "400 °C": {"r²SCAN": 3.6, "PBEsol": 3.6, "RPBE": 4.6, "spread": 1.0}}, "in_r²SCAN": {"start's_distance_from_the_void_Å": 2.0, "at_the_start": {"neighbours": {"Ni": {"count": 4, "shortest_Å": 2.58, "mean_Å": 2.7}, "W": {"count": 9, "shortest_Å": 2.69, "mean_Å": 2.95}}, "charge_e": -0.15, "volume_Å³": 18.2, "moment_μB": 0.0, "atoms_near": "Ni -1.56 1.95 0.65; Ni 0.46 -2.50 -0.52; Ni 0.91 2.45 0.45; W -1.89 -1.86 0.44; W 0.61 -1.57 2.12; W 2.20 1.06 -1.20; W -0.77 1.99 -1.72; Ni -1.12 -1.70 -2.16; W 2.71 -0.06 1.23; W 0.25 1.40 2.67; W 1.39 -1.23 -2.56; W -2.12 0.13 2.36; W -2.76 0.28 -1.80"}, "host_atoms_displaced_over_1_Å_at_the_start": {"Ni": 3, "W": 1}, "rise_in_the_cell's_pressure_on_insertion_GPa": 3.47, "estimated_change_at_a_relaxed_volume_eV": {"solution_energy": -0.18, "barrier": -0.07}, "at_the_top": {"neighbours": {"Ni": {"count": 4, "shortest_Å": 2.5, "mean_Å": 2.59}, "W": {"count": 8, "shortest_Å": 2.64, "mean_Å": 2.97}}, "charge_e": -0.11, "volume_Å³": 17.9, "moment_μB": 0.0, "atoms_near": "Ni 0.50 -2.43 0.22; Ni -1.38 1.24 1.67; Ni -1.12 -1.77 -1.46; W 2.38 1.09 -0.38; W -1.95 -1.52 1.15; Ni 0.85 2.37 1.23; W 1.62 -1.34 -1.87; W -1.18 2.53 -0.30; W -2.67 0.30 -1.04; W 0.45 -1.23 2.75; Ni 1.27 1.09 -2.62; W 2.74 -0.05 2.04; W -1.00 0.10 -3.29; Ni 1.09 3.18 -1.27"}, "moving_most_across_the_top": "the guest", "at_the_end": {"neighbours": {"Ni": {"count": 6, "shortest_Å": 2.4, "mean_Å": 2.67}, "W": {"count": 5, "shortest_Å": 2.64, "mean_Å": 2.81}}, "charge_e": -0.07, "volume_Å³": 17.7, "moment_μB": 0.0}, "jump_Å": 2.25, "neighbours_left_behind": 6, "other_atoms_that_moved_over_1_Å": ["Ni 2.6", "W 2.3"], "band": [[0.0, 0.0], [0.3, 0.35], [0.8, 1.3], [1.4, 1.11], [1.8, 0.8], [1.9, -0.03], [2.2, -0.39]], "other_bands'_tops_eV": ["1.30", "2.34 (unfinished)", "3.88 (unfinished)"], "moved_with_spin": false, "rise_in_the_cell's_pressure_from_start_to_top_GPa": 0.65}}, {"cell": 3, "took_the_site_of_a_host_atom": "Ni", "solution_energy_eV": {"r²SCAN": 1.04, "PBEsol": 1.0, "RPBE": 1.1}, "barrier_eV": {"r²SCAN": 1.4, "PBEsol": 1.46, "RPBE": 1.27}, "top_over_the_element_eV": {"r²SCAN": 2.44, "PBEsol": 2.46, "RPBE": 2.37}, "end_over_start_eV": {"r²SCAN": 0.68, "PBEsol": 0.61, "RPBE": 0.48}, "log10_of_the_hop's_rate_per_s": {"100 °C": {"r²SCAN": -6.0, "PBEsol": -6.8, "RPBE": -4.2, "spread": 2.6}, "400 °C": {"r²SCAN": 2.7, "PBEsol": 2.2, "RPBE": 3.7, "spread": 1.5}}, "in_r²SCAN": {"start's_distance_from_the_void_Å": 4.1, "at_the_start": {"neighbours": {"Ni": {"count": 6, "shortest_Å": 2.32, "mean_Å": 2.6}, "W": {"count": 7, "shortest_Å": 2.81, "mean_Å": 2.94}}, "charge_e": 0.02, "volume_Å³": 17.0, "moment_μB": 0.0, "atoms_near": "Ni 1.13 0.79 -1.87; Ni -0.76 -0.74 2.20; Ni -1.55 1.96 0.47; Ni 1.72 -0.94 1.74; Ni 2.00 -1.40 -1.05; W -0.89 -2.63 0.42; W -2.77 -0.39 0.51; W 0.36 1.59 2.38; W -0.23 -1.76 -2.32; W 2.76 0.89 0.44; Ni -2.05 0.02 -2.20; W 0.82 2.97 0.04; W -0.91 2.27 -1.96; Ni 1.53 -3.05 0.71"}, "host_atoms_displaced_over_1_Å_at_the_start": {"Ni": 2}, "rise_in_the_cell's_pressure_on_insertion_GPa": 4.36, "estimated_change_at_a_relaxed_volume_eV": {"solution_energy": -0.28, "barrier": -0.16}, "at_the_top": {"neighbours": {"Ni": {"count": 6, "shortest_Å": 2.35, "mean_Å": 2.61}, "W": {"count": 6, "shortest_Å": 2.68, "mean_Å": 3.02}}, "charge_e": 0.12, "volume_Å³": 17.7, "moment_μB": 0.0, "atoms_near": "Ni -1.43 -0.33 1.84; Ni 0.54 1.06 -2.05; Ni 1.06 -2.36 0.29; Ni 1.72 -1.04 -1.69; W 2.35 1.27 0.13; Ni -1.89 0.35 -1.94; W -1.65 -2.19 -0.04; W -0.13 2.09 1.99; Ni -1.92 2.26 -0.03; W -0.51 -1.38 -2.79; W -3.21 0.10 0.13; Ni 0.41 -0.11 3.35; W 0.36 3.40 -0.42; W -0.24 -2.22 2.71"}, "moving_most_across_the_top": "the guest", "at_the_end": {"neighbours": {"Ni": {"count": 7, "shortest_Å": 2.39, "mean_Å": 2.57}, "W": {"count": 6, "shortest_Å": 2.67, "mean_Å": 2.98}}, "charge_e": 0.12, "volume_Å³": 16.7, "moment_μB": 0.0}, "jump_Å": 2.43, "neighbours_left_behind": 6, "other_atoms_that_moved_over_1_Å": ["Ni 2.3", "Ni 2.2", "Ni 2.1"], "band": [[0.0, 0.0], [0.1, 0.32], [0.2, 0.2], [0.1, 0.82], [0.1, 0.9], [0.2, 1.38], [0.8, 1.43], [1.8, 1.25], [2.3, 1.09], [2.4, 0.81], [2.4, 0.68]], "other_bands'_tops_eV": ["1.52", "1.56", "2.92", "1.57 (to no well)", "2.08 (unfinished)"], "moved_with_spin": false, "rise_in_the_cell's_pressure_from_start_to_top_GPa": 1.12}}, {"cell": 3, "took_the_site_of_a_host_atom": "Ni", "solution_energy_eV": {"r²SCAN": 0.87, "PBEsol": 0.79, "RPBE": 0.98}, "barrier_eV": {"r²SCAN": 1.94, "PBEsol": 1.94, "RPBE": 1.64}, "top_over_the_element_eV": {"r²SCAN": 2.8, "PBEsol": 2.73, "RPBE": 2.63}, "end_over_start_eV": {"r²SCAN": 0.85, "PBEsol": 0.93, "RPBE": 0.65}, "log10_of_the_hop's_rate_per_s": {"100 °C": {"r²SCAN": -13.3, "PBEsol": -13.3, "RPBE": -9.3, "spread": 4.0}, "400 °C": {"r²SCAN": -1.4, "PBEsol": -1.4, "RPBE": 0.8, "spread": 2.2}}, "in_r²SCAN": {"start's_distance_from_the_void_Å": 1.6, "at_the_start": {"neighbours": {"Ni": {"count": 8, "shortest_Å": 2.49, "mean_Å": 2.69}, "W": {"count": 6, "shortest_Å": 2.89, "mean_Å": 2.99}}, "charge_e": 0.08, "volume_Å³": 17.3, "moment_μB": 0.0, "atoms_near": "Ni -1.86 1.52 -0.66; Ni 0.00 0.53 2.52; Ni 0.02 -1.87 -1.77; Ni 0.50 1.93 -1.65; Ni 2.14 0.41 1.49; Ni -1.20 0.02 -2.48; Ni 1.40 0.04 -2.48; W -2.39 -1.50 -0.61; W 2.37 -1.53 -0.58; W 0.92 -1.77 2.10; W 0.41 2.84 0.70; Ni -0.04 -3.01 0.35; W -1.97 -1.18 2.05; Ni -2.09 1.47 1.76; W 2.99 1.09 -0.72"}, "host_atoms_displaced_over_1_Å_at_the_start": {"Ni": 2}, "rise_in_the_cell's_pressure_on_insertion_GPa": 4.1, "estimated_change_at_a_relaxed_volume_eV": {"solution_energy": -0.25, "barrier": -0.14}, "at_the_top": {"neighbours": {"Ni": {"count": 5, "shortest_Å": 2.31, "mean_Å": 2.52}, "W": {"count": 4, "shortest_Å": 2.59, "mean_Å": 2.75}}, "charge_e": 0.04, "volume_Å³": 16.9, "moment_μB": 0.0, "atoms_near": "Ni 1.57 0.99 -1.37; Ni 1.21 1.19 1.71; Ni -0.91 1.86 -1.40; Ni -1.13 2.02 0.99; W -1.56 -1.27 -1.64; W -1.49 -1.01 1.89; W 2.20 -1.16 1.10; Ni 1.05 -2.61 -0.60; W -2.97 0.77 -0.25; Ni 1.02 -1.30 -2.66; Ni 0.12 -2.82 1.69; Ni -0.10 0.67 -3.30; Ni 0.71 -0.81 3.22; Ni 3.25 1.02 0.55; W 1.46 3.18 -0.24"}, "moving_most_across_the_top": "Ni, 2.3 Å from the guest", "at_the_end": {"neighbours": {"Ni": {"count": 6, "shortest_Å": 2.49, "mean_Å": 2.69}, "W": {"count": 7, "shortest_Å": 2.73, "mean_Å": 2.97}}, "charge_e": -0.01, "volume_Å³": 17.8, "moment_μB": 0.0}, "jump_Å": 2.59, "neighbours_left_behind": 8, "other_atoms_that_moved_over_1_Å": ["Ni 2.5", "W 2.3", "Ni 2.1", "Ni 2.0", "W 1.1"], "band": [[0.0, 0.0], [0.3, 0.26], [0.6, 0.84], [0.9, 1.44], [1.2, 1.98], [1.5, 2.07], [1.8, 1.95], [2.1, 1.55], [2.3, 1.56], [2.5, 1.19], [2.6, 0.93]], "other_bands'_tops_eV": ["2.32 (unfinished)", "2.52 (unfinished)", "2.90 (unfinished)", "3.75 (unfinished)"], "moved_with_spin": false, "rise_in_the_cell's_pressure_from_start_to_top_GPa": 1.04}}], "run_times": ["a search for paths on the learned potential PET-MAD-S 1.6 (101 atoms): 5,175 s on 16 vCPUs (Intel Xeon).", "r²SCAN relaxations and elastic bands in our DFT code, for a guest in a void, 16 runs (101 atoms): 26 to 208 s each on one H100.", "searches for saddles and their ends with a learned potential, and not DFT, 7 runs (101 atoms): 21 to 79 s each on one shared H100.", "a search for paths on the learned potential PET-MAD-S 1.6, 2 runs (101 atoms): 1,442 to 2,372 s each on 4 vCPUs (AMD EPYC, Intel Xeon).", "searches for lower electronic states, and single points in r²SCAN, PBEsol and RPBE, in our DFT code, 7 runs (100 to 101 atoms): 49 to 137 s each on one H100.", "r²SCAN relaxation of an element's crystal in our DFT code (2 atoms): 18 s on 8 vCPUs (AMD EPYC).", "PBEsol relaxation of an element's crystal in our DFT code (2 atoms): 12 s on 8 vCPUs (AMD EPYC).", "RPBE relaxation of an element's crystal in our DFT code (2 atoms): 16 s on 8 vCPUs (AMD EPYC).", "searches for lower electronic states, and single points in r²SCAN, PBEsol and RPBE, in our DFT code, 2 runs (100 atoms): 46 to 49 s each on one H200."]}